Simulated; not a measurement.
{"series": "Responses to fields and strains: Fluorite oxides with 2 Sc on cation sites and 1 anion vacancy, in a cell of 32 formula units, as a (001) film at +2% strain", "what_changes": "the host", "about": "These values are gathered from the members' own records, and the series may have further members that aren't given here. A pair of members is compared in the methods that have both. The methods disagree on it if two put it in opposite orders, each by more than any stated margin, and it's otherwise too close to tell if one is within that margin. Signs are counted likewise. A percentage is null where the mean size is within the margin. Agreement between methods doesn't show that they're right.", "quantities": [{"quantity": "the polar phase's static permittivity normal to the film", "methods_and_checks": ["DFT, for one domain at 0 K, from structures that the learned potential PET-MAD proposed. Each functional has its own relaxations. Against measurements, the static permittivity of stress-free cells in r²SCAN+rVV10 had errors of −31 to +145% (8 values) in HfO2 and its alloys and −11 to +27% (6 values) in ZrO2 and its alloys."], "members": [{"member": "Hf0.5Zr0.5O2", "r²SCAN+rVV10": 25.9, "r²SCAN": 27.0, "PBEsol": 27.0, "LDA": 24.9}, {"member": "HfO2", "r²SCAN+rVV10": 23.5, "r²SCAN": 24.7, "PBEsol": 24.6, "LDA": 22.8}, {"member": "ZrO2", "r²SCAN+rVV10": 29.0, "r²SCAN": 30.1, "PBEsol": 29.9, "LDA": 27.5}], "agreement": {"margin": 0.3, "all methods": {"on_each_member's_sign": {"agree": 3, "disagree": 0}, "on_each_pair's_order": {"agree": 3, "disagree": 0}}, "r²SCAN against r²SCAN+rVV10": {"on_each_member's_sign": {"agree": 3, "disagree": 0}, "on_each_pair's_order": {"agree": 3, "disagree": 0}, "mean_difference": 1.13, "mean_absolute_difference_as_percent_of_the_mean_size": 4.3, "mean_absolute_difference_in_changes_between_members_as_percent_of_their_mean_size": 1.8}, "PBEsol against r²SCAN+rVV10": {"on_each_member's_sign": {"agree": 3, "disagree": 0}, "on_each_pair's_order": {"agree": 3, "disagree": 0}, "mean_difference": 1.03, "mean_absolute_difference_as_percent_of_the_mean_size": 4.0, "mean_absolute_difference_in_changes_between_members_as_percent_of_their_mean_size": 3.6}, "LDA against r²SCAN+rVV10": {"on_each_member's_sign": {"agree": 3, "disagree": 0}, "on_each_pair's_order": {"agree": 3, "disagree": 0}, "mean_difference": -1.07, "mean_absolute_difference_as_percent_of_the_mean_size": 4.1, "mean_absolute_difference_in_changes_between_members_as_percent_of_their_mean_size": 14.5}}}, {"quantity": "the polar phase's e33, in C/m²", "methods_and_checks": ["DFT, for one domain at 0 K, from structures that the learned potential PET-MAD proposed. Each functional has its own relaxations. Signs are for an axis along the polarisation, as counted from the fluorite structure. This quantity wasn't checked against measurements in HfO2 or ZrO2."], "members": [{"member": "Hf0.5Zr0.5O2", "r²SCAN+rVV10": -1.93, "r²SCAN": -1.88, "PBEsol": -1.88, "LDA": -1.97}, {"member": "HfO2", "r²SCAN+rVV10": -1.88, "r²SCAN": -1.9, "PBEsol": -1.84, "LDA": -1.87}, {"member": "ZrO2", "r²SCAN+rVV10": -2.05, "r²SCAN": -1.95, "PBEsol": -1.99, "LDA": -2.12}], "agreement": {"margin": 0.015, "all methods": {"on_each_member's_sign": {"agree": 3, "disagree": 0}, "on_each_pair's_order": {"agree": 2, "disagree": 1}}, "r²SCAN against r²SCAN+rVV10": {"on_each_member's_sign": {"agree": 3, "disagree": 0}, "on_each_pair's_order": {"agree": 2, "disagree": 1}, "mean_difference": 0.0433, "mean_absolute_difference_as_percent_of_the_mean_size": 2.9, "mean_absolute_difference_in_changes_between_members_as_percent_of_their_mean_size": 70.6}, "PBEsol against r²SCAN+rVV10": {"on_each_member's_sign": {"agree": 3, "disagree": 0}, "on_each_pair's_order": {"agree": 3, "disagree": 0}, "mean_difference": 0.05, "mean_absolute_difference_as_percent_of_the_mean_size": 2.6, "mean_absolute_difference_in_changes_between_members_as_percent_of_their_mean_size": 11.8}, "LDA against r²SCAN+rVV10": {"on_each_member's_sign": {"agree": 3, "disagree": 0}, "on_each_pair's_order": {"agree": 3, "disagree": 0}, "mean_difference": -0.0333, "mean_absolute_difference_as_percent_of_the_mean_size": 2.0, "mean_absolute_difference_in_changes_between_members_as_percent_of_their_mean_size": 47.1}}}, {"quantity": "the polar phase's d33 with its plane clamped, in pm/V", "methods_and_checks": ["DFT, for one domain at 0 K, from structures that the learned potential PET-MAD proposed. Each functional has its own relaxations. Signs are for an axis along the polarisation, as counted from the fluorite structure. This quantity wasn't checked against measurements in HfO2 or ZrO2."], "members": [{"member": "Hf0.5Zr0.5O2", "r²SCAN+rVV10": -5.42, "r²SCAN": -5.28, "PBEsol": -5.52, "LDA": -5.59}, {"member": "HfO2", "r²SCAN+rVV10": -5.1, "r²SCAN": -5.2, "PBEsol": -5.26, "LDA": -5.15}, {"member": "ZrO2", "r²SCAN+rVV10": -5.94, "r²SCAN": -5.64, "PBEsol": -5.99, "LDA": -6.22}], "agreement": {"margin": 0.05, "all methods": {"on_each_member's_sign": {"agree": 3, "disagree": 0}, "on_each_pair's_order": {"agree": 3, "disagree": 0}}, "r²SCAN against r²SCAN+rVV10": {"on_each_member's_sign": {"agree": 3, "disagree": 0}, "on_each_pair's_order": {"agree": 3, "disagree": 0}, "mean_difference": 0.113, "mean_absolute_difference_as_percent_of_the_mean_size": 3.3, "mean_absolute_difference_in_changes_between_members_as_percent_of_their_mean_size": 47.6}, "PBEsol against r²SCAN+rVV10": {"on_each_member's_sign": {"agree": 3, "disagree": 0}, "on_each_pair's_order": {"agree": 3, "disagree": 0}, "mean_difference": -0.103, "mean_absolute_difference_as_percent_of_the_mean_size": 1.9, "mean_absolute_difference_in_changes_between_members_as_percent_of_their_mean_size": 13.1}, "LDA against r²SCAN+rVV10": {"on_each_member's_sign": {"agree": 3, "disagree": 0}, "on_each_pair's_order": {"agree": 3, "disagree": 0}, "mean_difference": -0.167, "mean_absolute_difference_as_percent_of_the_mean_size": 3.0, "mean_absolute_difference_in_changes_between_members_as_percent_of_their_mean_size": 27.4}}}, {"quantity": "the monoclinic phase's static permittivity normal to the film, with its long axis (when stress-free) in the film's plane and its twofold axis in the film's plane", "methods_and_checks": ["DFT, for one domain at 0 K, from structures that the learned potential PET-MAD proposed. Each functional has its own relaxations. Against measurements, the static permittivity of stress-free cells in r²SCAN+rVV10 had errors of −31 to +145% (8 values) in HfO2 and its alloys and −11 to +27% (6 values) in ZrO2 and its alloys."], "members": [{"member": "Hf0.5Zr0.5O2", "r²SCAN+rVV10": 20.3, "r²SCAN": 20.7, "PBEsol": 21.4, "LDA": 20.3}, {"member": "HfO2", "r²SCAN+rVV10": 19.1, "r²SCAN": 19.6, "PBEsol": 20.3, "LDA": 19.4}, {"member": "ZrO2", "r²SCAN+rVV10": 21.4, "r²SCAN": 21.9, "PBEsol": 22.5, "LDA": 21.2}], "agreement": {"margin": 0.2, "all methods": {"on_each_member's_sign": {"agree": 3, "disagree": 0}, "on_each_pair's_order": {"agree": 3, "disagree": 0}}, "r²SCAN against r²SCAN+rVV10": {"on_each_member's_sign": {"agree": 3, "disagree": 0}, "on_each_pair's_order": {"agree": 3, "disagree": 0}, "mean_difference": 0.467, "mean_absolute_difference_as_percent_of_the_mean_size": 2.3, "mean_absolute_difference_in_changes_between_members_as_percent_of_their_mean_size": 4.3}, "PBEsol against r²SCAN+rVV10": {"on_each_member's_sign": {"agree": 3, "disagree": 0}, "on_each_pair's_order": {"agree": 3, "disagree": 0}, "mean_difference": 1.13, "mean_absolute_difference_as_percent_of_the_mean_size": 5.6, "mean_absolute_difference_in_changes_between_members_as_percent_of_their_mean_size": 4.3}, "LDA against r²SCAN+rVV10": {"on_each_member's_sign": {"agree": 3, "disagree": 0}, "on_each_pair's_order": {"agree": 3, "disagree": 0}, "mean_difference": 0.0333, "mean_absolute_difference_as_percent_of_the_mean_size": 0.8, "mean_absolute_difference_in_changes_between_members_as_percent_of_their_mean_size": 21.7}}}]}